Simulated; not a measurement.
{"formula": "Sc2PdPt2Zn", "space_group": "Ibam", "property": "electric field gradients and quadrupole couplings", "method": {"name": "r²SCAN", "program": "our DFT code", "known_error": "These runs use's own PAW data, which differ from the ground state's."}, "notes": ["The gradients are for atoms at rest. Vzz is the tensor's principal value of largest size. A coupling is the size of eQVzz/h, for the isotope's tabulated quadrupole moment Q (Stone, IAEA, INDC(NDS)-0833, 2021).", "Spin–orbit coupling is left out, which can move the gradients at and beside Pt. In our tests it moved some heavy elements' by next to nothing, and Bi's in Bi₂Se₃ by over half.", "We haven't compared a gradient at Pt with measurement, so the known error doesn't cover it."], "caution": "Some of these results are doubtful; see the notes after them.", "structure": {"cell": {"a": 5.387, "b": 14.137, "c": 5.47}, "sites": [["Sc", "8j", 0.2167, 0.1746, 0], ["Pd", "4a", 0, 0, 0.25], ["Pt", "8j", 0.2148, 0.3648, 0], ["Zn", "4b", 0.5, 0, 0.25]], "relaxed_in": "r²SCAN", "starting_structure": "a calculated one from the Alexandria database"}, "values": {"sites": {"Sc": {"Vzz_1e21_V_per_m2": -0.57, "asymmetry": 0.91, "isotope": "45Sc", "quadrupole_coupling_size_MHz": 3.04, "highest_NQR_line_MHz": 0.594}, "Pd": {"Vzz_1e21_V_per_m2": -3.31, "asymmetry": 0.2, "isotope": "105Pd", "quadrupole_coupling_size_MHz": 52.8, "highest_NQR_line_MHz": 15.7}, "Pt": {"Vzz_1e21_V_per_m2": -10.9, "asymmetry": 0.66, "Vzz_axis": "towards a neighbouring Sc"}, "Zn": {"Vzz_1e21_V_per_m2": 2.81, "asymmetry": 0.4, "isotope": "67Zn", "quadrupole_coupling_size_MHz": 8.3, "highest_NQR_line_MHz": 2.42}}}, "ground_state": {"method": "r²SCAN", "program": "our DFT code", "energy_above_hull_meV_per_atom": 82, "magnetic_order": "none"}, "notes_on_the_results": {"notes": ["By Löwdin's projections in our DFT code, Pt's d orbitals hold 9.12 electrons, and dxy + dx²−y² − (dxz + dyz)/2 − dz² is +0.01, with z along the axis of Vzz. These counts move charge from anions to cations, so they compare only between sites with like neighbours, and to about 0.03 electron. A positive imbalance makes Vzz more positive, but uneven p orbitals, which aren't counted, often outweigh it.", "The gradient at Pd and Pt is what is left of large parts that cancel. In our repeats of gradients over 0.3 × 10²¹ V/m² that passed our other checks, our DFT code's and VASP's sizes differed by over a quarter at 3 of 36 sites of Pd.", "At Sc, Pd and Zn, a coarser mesh of k-points may change the gradient by up to a quarter, or by 0.04 × 10²¹ V/m² where it is small.", "Where the asymmetry is near 1, Vzz's sign and axis say little."]}, "run_times": {"this_property": ["Our DFT code, r²SCAN single point with electric field gradients (12 atoms, 864 k-points): 4.1 min on 4 vCPUs (Intel Xeon).", "Our DFT code, r²SCAN single point with electric field gradients on a coarser k-mesh as a check (12 atoms, 480 k-points): 32 s on 4 vCPUs (Intel Xeon).", "Our DFT code, r²SCAN single point (12 atoms, 480 k-points): 11 s on 16 vCPUs (AMD EPYC).", "Together these used 21 vCPU-minutes."]}}